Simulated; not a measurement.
{"fragment": "CH3CCCCH2", "formula": "C5H5", "face": "CoSi₂(110)", "about": "Part of a network of reactions for the thermal atomic layer deposition of CoSi2 on itself. The slab was cut from the crystal at rev-vdW-DF2's lattice (a = 5.349 Å), and is 7.6 Å thick, with its lowest 60% of atoms held and Co and Si outermost. In rev-vdW-DF2 its surface energy is 16% above that of the lowest face that was tried, (111), at chemical potentials midway between those of the film's equilibria with its two neighbouring solids. In rev-vdW-DF2's tests of this slab with Cl, CO and an adatom, a finer k-mesh than the energies' moved an energy of adsorption by up to 0.03 eV (1.8%), a wider cell (where the site was the same) by 0.02 eV (1.3%), and more held layers by 0.03 eV (1.8%), where the percentages are of those energies' mean size.", "method": "Plane-wave PAW DFT. rev-vdW-DF2 made the structures and vibrations, from starts that learned potentials proposed, and r²SCAN+rVV10, optB88-vdW and RPBE are single points on those structures. optB88-vdW is close kin to rev-vdW-DF2, so their agreement shows little, and RPBE has no dispersion, so it binds large fragments too weakly. A star marks what is adsorbed. Each fragment is alone in its cell on a clean face, where a film that grows is crowded and rough. Energies are electronic, with no zero-point energy unless they say so. The slab is Co30Si60, with its lowest 54 atoms held, in a cell of 1.21 nm² by 25 Å, with a dipole correction. Its k-mesh is 2×2 shifted for structures and 3×3 shifted for energies, which are extrapolated from a Gaussian smearing of 0.2 eV. Each energy had a search for lower electronic states. rev-vdW-DF2's also tested for a magnet, and the other methods have spin only where it found one. Free molecules and solids were relaxed in rev-vdW-DF2 too, in cells and meshes of their own, and each method has one cutoff for them and the slab. Atoms count as bonded within 1.22 times the sum of their covalent radii plus 0.1 Å, and hollows of different stacking aren't told apart. Wavenumbers are with the slab held still, so by the reduced mass the stretch of a bond to one of its atoms is too low, by up to about half where that atom is much the lighter.", "search": "The learned potential PET-MAD relaxed 112 starts, which were made by docking it at random sites. It then tried 96 changes to the lowest. Another learned potential relaxed 144 more starts. DFT relaxed 5 of the proposed structures.", "known_errors": ["Against 9 binding energies of H, O and small molecules on Ru, Rh and Ir, derived from measurements, the mean absolute error was 0.33 eV (29% of the mean size) in rev-vdW-DF2, 0.49 (43%) in r²SCAN+rVV10, 0.33 (29%) in optB88-vdW and 0.29 (25%) in RPBE. In rev-vdW-DF2, all of them were too strong. RPBE's error is mostly that of NH₃ and two alkanes, which it binds too weakly or not at all. In rev-vdW-DF2, 7 differences between them of over 0.2 eV (0.61 on average) were 25% off, and 100% had the right sign. So rev-vdW-DF2 missed our pass mark (0.2 eV and 25%, with differences under 50% off and 85% right in sign). Trends between faces are barely tested. No measured case had a halogen, a precursor or a large ligand, or was on Mo or a compound.", "A random 75 early fragments were searched again, about three times as hard and from another seed. In rev-vdW-DF2 that found a state over 0.1 eV lower (3% of a mean formation energy) in 6 of them, by at most 0.8 eV. The larger ones among them had had about 50 to 65 starts on PET-MAD, where later ones have 112."], "first_starts_that_became_something_else_on_PET-MAD": {"cyclo[C(CH3)CCCH2]*": 1}, "formation_energy_eV": {"reaction": "5 CH4(g) → CH3CCCCH2* + 7.5 H2(g)", "rev-vdW-DF2": 5.21, "r²SCAN+rVV10": 5.7, "optB88-vdW": 5.15, "RPBE": 6.72, "range": "1.57 eV, 28% of their mean size (0.55 eV without RPBE)", "signs": "agree"}, "in_rev-vdW-DF2": {"bonded": "C to 1 Si (×2); C to 1 Co and 1 Si (×2)", "bonds_to_the_slab_Å": {"C1–Si(s)": [1.96], "C4–Si(s)": [1.86], "C5–Co(s)": [2.07], "C5–Si(s)": [2.35], "C6–Si(s)": [1.89], "C6–Co(s)": [2.13]}, "own_bonds_Å": {"C1–C4": 1.47, "C4–C5": 1.33, "C5–C6": 1.37, "C6–C7": 1.51}, "bader_charge_e": -1.99, "bader_charges_e": {"C1": -0.54, "C4": -0.6, "C5": -0.35, "C6": -0.66, "C7": 0.04}, "work_function_eV": {"clean": 5.09, "with_it": 4.68}, "d_band_centre_of_the_bonded_atoms_when_clean_eV": -1.17, "largest_move_of_a_slab_atom_Å": 0.35, "poses_and_their_eV_above_it_on_the_structures_mesh": [["C to 1 Si (×2); C to 1 Co and 1 Si (×2)", 0.0], ["C to 1 Si (×2); C to 1 Co and 1 Si; C to 2 Si", 0.17], ["C to 1 Co; C to 1 Co and 1 Si (×2); C to 1 Si", 0.17], ["C to 1 Co; C to 1 Co and 1 Si (×3)", 0.31], ["C to 1 Co and 1 Si (×3); C to 1 Si", 0.33]], "structure_Å": "C1 0.00 0.00 1.79; H2 -0.30 -0.85 2.43; H3 -0.37 0.94 2.22; C4 1.43 0.05 1.44; C5 2.40 -0.86 1.42; C6 3.19 -1.97 1.57; C7 3.93 -2.27 2.86; H8 3.26 -2.85 3.52; H9 4.83 -2.88 2.67; H10 4.22 -1.34 3.37; Si(s) -0.75 -0.22 -0.01; Si(s) 2.08 0.92 -0.07; Co(s) 3.95 -0.66 0.07; Si(s) 3.42 -3.03 0.02"}, "run_times": ["a search for a fragment's poses with the learned potential PET-MAD (100 atoms): 943 s on 16 vCPUs (AMD EPYC).", "relaxations with a learned potential, and not DFT (100 atoms): 31 s on one shared H100.", "rev-vdW-DF2 relaxation of a slab, 6 runs (90 to 100 atoms): 25 to 148 s each on 16 vCPUs (AMD EPYC).", "rev-vdW-DF2 single point on a slab, with a search for lower electronic states, 3 runs (90 to 100 atoms): 59 to 470 s each on 16 vCPUs (AMD EPYC, Intel Xeon).", "r²SCAN+rVV10 single point on a slab, with a search for lower electronic states, 2 runs (90 to 100 atoms): 132 to 203 s each on 16 vCPUs (AMD EPYC).", "optB88-vdW single point on a slab, with a search for lower electronic states, 2 runs (90 to 100 atoms): 154 to 211 s each on 16 vCPUs (Intel Xeon).", "RPBE single point on a slab, with a search for lower electronic states, 2 runs (90 to 100 atoms): 38 to 71 s each on 16 vCPUs (AMD EPYC).", "rev-vdW-DF2 force constants of an adsorbate by finite differences in the DFT code, 2 runs (100 atoms): 894 to 1,315 s each on 16 vCPUs (Intel Xeon)."]}